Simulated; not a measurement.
{"formula": "LiTlCuF6", "space_group": "P-31c", "property": "magnetic ground state among collinear orders", "method": {"name": "r²SCAN", "program": "dft", "known_error": "On insulators without a U in our tests, it told rightly whether a magnet has a net moment or is an antiferromagnet in 124 of 135, missed measured ordered moments by 0.4 μB on average, and gave an order to 9 of 22 that really have none. Its competing phases and elements may have used any of our builds. Put on one zero, their energies agreed within 0.13 meV per atom in nine of ten, but about one magnetic run in fifty ended in another state."}, "notes": ["The moments are spins alone, and a site's is that within a sphere whose radius is about 0.4 of its atom's shortest bond.", "The values with spin–orbit coupling rest on a further run, with no atom moved and the spins started along c. All the others leave it out."], "caution": "Some of these results are doubtful; see the notes after them.", "structure": {"cell": {"a": 5.125, "c": 9.534}, "sites": [["Li", "2c", "1/3", "2/3", 0.25], ["Tl", "2b", 0, 0, 0], ["Cu", "2d", "2/3", "1/3", 0.25], ["F", "12i", 0, 0.3471, 0.6344]], "relaxed_in": "r²SCAN", "starting_structure": "a calculated one from the Alexandria database"}, "values": {"magnetic_order": "antiferromagnetic", "kind_of_order_is_decided_in_this_method": true, "net_moment_μB_per_formula_unit": 0.0, "site_moments_μB": {"Cu": [0.78, -0.78], "F": [0.06, -0.06, 0.02, -0.02]}, "with_spin_orbit": {"sizes_of_spin_moments_μB": {"Cu": 0.78}}, "without_it_on_the_same_k_points": {"sizes_of_spin_moments_μB": {"Cu": 0.78}}, "list_of_orders_from_another_structure_or_filling": [{"order": "the ground state's order (spins opposed in none of the Cu–Cu pairs at 5.01 Å, none at 5.18 Å and all at 5.53 Å)", "energy_meV_per_magnetic_atom": -0.5}, {"order": "spins opposed in all of the Cu–Cu pairs at 5.01 Å, half at 5.18 Å and none at 5.53 Å", "energy_meV_per_magnetic_atom": -0.2}, {"order": "spins opposed in all of the Cu–Cu pairs at 5.01 Å, half at 5.18 Å and all at 5.53 Å", "energy_meV_per_magnetic_atom": -0.1}, {"order": "parallel spins", "energy_meV_per_magnetic_atom": 0}]}, "ground_state": {"method": "r²SCAN", "program": "dft", "energy_above_hull_meV_per_atom": 22}, "notes_on_the_results": {"notes": ["By their coarse meshes of k-points, the list's energies can be several meV off.", "The runs in the list of orders had another structure, spin state or filling of the orbitals than the ground state, so their energies don't measure the coupling of its spins.", "The lowest orders that were compared lie within 1 meV per magnetic atom of each other, so in this method the crystal would order only below about 10 K, if at all, unless other pairs of spins couple more strongly.", "Spins are parallel out to 5.12 Å, and opposed in all of the Cu–Cu pairs at 5.61 Å and in all at 7.60 Å. The spins form alternating (001) layers, 4.8 Å apart.", "This is the lowest state found from 15 collinear starts. The list's distances and energies, per Cu, are from rougher runs with fewer k-points, on one structure close to the final one. With the two compared states relaxed and with the full k-points, this state lies 0.5 meV per Cu below parallel spins. The list leaves out further states, from +0.3 up.", "Parallel spins gain 222 meV per Cu on leaving the crystal's symmetry, under which the electrons share a degenerate level's orbitals equally. That comes from filling some of those orbitals rather than others, together with the distortion, and mostly from the filling if the atoms hardly move. The comparison of the orders allows for it.", "A distortion to a lower symmetry strains the crystal by up to 2.8% and shifts atoms by up to 0.07 Å, which is averaged out in the structure that is given. Before that averaging, Cu has 6 F (2 at 1.88, 2 at 2.06 and 2 at 2.07 Å).", "Without a U, the gap in r²SCAN of a compound with moments on an open d shell can be several times too narrow."]}}